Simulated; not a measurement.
{"fragment": "H2", "formula": "H2", "face": "Ru(10-11)", "about": "Part of a network of reactions for the thermal atomic layer deposition of Ru on itself. The slab was cut from the crystal at rev-vdW-DF2's lattice (a = 2.711, c = 4.276 Å), and is 6.5 Å thick, with its lowest 50% of atoms held. In rev-vdW-DF2 its surface energy is 10% above that of the lowest face that was tried, (0001). In rev-vdW-DF2's tests of this slab with Cl, CO and an adatom, a finer k-mesh than the energies' moved an energy of adsorption by up to 0.02 eV (1.0%), a wider cell (where the site was the same) by 0.008 eV (0.4%), and more held layers by 0.09 eV (4.8%), where the percentages are of those energies' mean size.", "method": "Plane-wave PAW DFT. rev-vdW-DF2 made the structures and vibrations, from starts that learned potentials proposed, and r²SCAN+rVV10, optB88-vdW and RPBE are single points on those structures. optB88-vdW is close kin to rev-vdW-DF2, so their agreement shows little, and RPBE has no dispersion, so it binds large fragments too weakly. A star marks what is adsorbed. Each fragment is alone in its cell on a clean face, where a film that grows is crowded and rough. Energies are electronic, with no zero-point energy unless they say so. The slab is Ru56, with its lowest 28 atoms held, in a cell of 0.93 nm² by 22.5 Å, with a dipole correction. Its k-mesh is 2×2 shifted for structures and 3×3 for energies, which are extrapolated from a Gaussian smearing of 0.2 eV. Each energy had a search for lower electronic states. rev-vdW-DF2's also tested for a magnet, and the other methods have spin only where it found one. Free molecules and solids were relaxed in rev-vdW-DF2 too, in cells and meshes of their own, and each method has one cutoff for them and the slab. Atoms count as bonded within 1.22 times the sum of their covalent radii plus 0.1 Å, and hollows of different stacking aren't told apart. Wavenumbers are with the slab held still, so by the reduced mass the stretch of a bond to one of its atoms is too low, by up to about half where that atom is much the lighter.", "search": "The learned potential PET-MAD relaxed 40 starts, which were made by bringing the free molecule down onto the face, and as that could put its centre on the slab, 24 more that were docked. It then tried 16 changes to the lowest. Another learned potential relaxed 48 more starts. DFT relaxed 4 of the proposed structures.", "known_errors": ["Against 9 binding energies of H, O and small molecules on Ru, Rh and Ir, derived from measurements, the mean absolute error was 0.33 eV (29% of the mean size) in rev-vdW-DF2, 0.49 (43%) in r²SCAN+rVV10, 0.33 (29%) in optB88-vdW and 0.29 (25%) in RPBE. In rev-vdW-DF2, all of them were too strong. RPBE's error is mostly that of NH₃ and two alkanes, which it binds too weakly or not at all. In rev-vdW-DF2, 7 differences between them of over 0.2 eV (0.61 on average) were 25% off, and 100% had the right sign. So rev-vdW-DF2 missed our pass mark (0.2 eV and 25%, with differences under 50% off and 85% right in sign). Trends between faces are barely tested. No measured case had a halogen, a precursor or a large ligand, or was on Mo or a compound.", "A random 75 early fragments were searched again, about three times as hard and from another seed. In rev-vdW-DF2 that found a state over 0.1 eV lower (3% of a mean formation energy) in 6 of them, by at most 0.8 eV. The larger ones among them had had about 50 to 65 starts on PET-MAD, where later ones have 112."], "first_starts_that_became_something_else_on_PET-MAD": {"2 H*": 35}, "adsorption_energy_eV": {"reaction": "H2(g) → H2*", "rev-vdW-DF2": -0.53, "r²SCAN+rVV10": -0.68, "optB88-vdW": -0.47, "RPBE": -0.32, "range": "0.36 eV, 72% of their mean size (0.21 eV without RPBE)", "signs": "agree"}, "desorption": {"about": "Whole, by detailed balance with an ideal gas, assuming that every collision sticks with no barrier, on 15 sites a nm². It may react sooner. The adsorbate's atoms vibrate harmonically on a rigid slab, with imaginary modes and those under 50 cm⁻¹ raised to that, which understates the entropy of what is loosely bound.", "°C": [200, 300, 400], "rev-vdW-DF2_zero_point_change_on_adsorbing_eV": 0.08, "free_energy_of_adsorption_at_10_Pa_eV": {"rev-vdW-DF2": [0.4, 0.59, 0.78], "r²SCAN+rVV10": [0.25, 0.44, 0.63], "optB88-vdW": [0.46, 0.65, 0.84], "RPBE": [0.61, 0.8, 0.99]}, "log10_rate_constant_per_s": {"rev-vdW-DF2": [9.0, 9.9, 10.5], "r²SCAN+rVV10": [7.4, 8.6, 9.4], "optB88-vdW": [9.6, 10.4, 10.9], "RPBE": [11.3, 11.8, 12.1], "range": [3.9, 3.2, 2.7], "range_without_RPBE": [2.2, 1.8, 1.5]}}, "in_rev-vdW-DF2": {"bonded": "H to 1 Ru (×2)", "bonds_to_the_slab_Å": {"H1–Ru(s)": [1.76], "H2–Ru(s)": [1.76]}, "own_bonds_Å": {"H1–H2": 0.9}, "bader_charge_e": -0.05, "bader_charges_e": {"H1": -0.02, "H2": -0.03}, "work_function_eV": {"clean": 5.2, "with_it": 5.02}, "d_band_centre_of_the_bonded_atoms_when_clean_eV": -1.37, "largest_move_of_a_slab_atom_Å": 0.09, "wavenumbers_cm-1": "162 258 272 865 1649 2456", "structure_Å": "H1 0.00 0.00 1.76; H2 -0.28 -0.85 1.80; Ru(s) -0.19 -0.48 0.08"}, "doubts": ["Some of these results are doubtful; see the notes after them."], "notes_on_the_results": {"doubts": ["In DFT 1 of its 4 starts didn't stay whole, and the lowest of those became 2 H*, so this minimum may be a high and short-lived one, whose energy is no guide to how strongly the face binds it."]}, "run_times": ["a search for a fragment's poses with the learned potential PET-MAD (58 atoms): 219 s on 16 vCPUs (Intel Xeon).", "relaxations with a learned potential, and not DFT (58 atoms): 4 s on one shared H100.", "rev-vdW-DF2 relaxation of a slab, 5 runs (56 to 58 atoms): 27 to 124 s each on 16 vCPUs (AMD EPYC, Intel Xeon).", "rev-vdW-DF2 single point on a slab, with a search for lower electronic states, 3 runs (56 to 58 atoms): 19 to 451 s each on 16 vCPUs (AMD EPYC).", "r²SCAN+rVV10 single point on a slab, with a search for lower electronic states, 2 runs (56 to 58 atoms): 134 to 580 s each on 16 vCPUs (AMD EPYC, Intel Xeon).", "optB88-vdW single point on a slab, with a search for lower electronic states, 2 runs (56 to 58 atoms): 37 to 45 s each on 16 vCPUs (AMD EPYC).", "RPBE single point on a slab, with a search for lower electronic states, 2 runs (56 to 58 atoms): 44 to 65 s each on 16 vCPUs (Intel Xeon).", "rev-vdW-DF2 force constants of an adsorbate by finite differences in the DFT code (58 atoms): 180 s on 16 vCPUs (Intel Xeon)."]}